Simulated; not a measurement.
{"formula": "HgCdSeS", "space_group": "R3m", "property": "point defect", "of": {"defect": "Pm on Hg's site"}, "method": {"name": "r²SCAN+rVV10 supercell at one k-point, searched from several starting structures in PBEsol, corrected for its size, and set against HSE06's band edges, with the 4f electrons of Pm held in the core, as many as Pm³⁺ has", "program": "VASP 6.6.1, with our DFT code for the band edges and the permittivity, and pydefect 0.10.1 for the correction", "known_error": "This sort of defect wasn't checked systematically, but donors' levels deeper than 0.1 eV were 0.4 eV from measured ones on average, and anion vacancies' 0.6 eV; any level at which the 4f shell of Pm gains or loses an electron is missing, and so is any charge that needs one; formation energies were 0.5 eV off for Schottky and Frenkel pairs, nearly all in halides, and a like calculation of neutral oxygen vacancies was 0.8 eV off."}, "notes": ["The remaining notes are on the crystal's structure and ground state.", "The ground state's two gaps alone don't show whether spin–orbit coupling has inverted the bands."], "caution": "Some of these results are doubtful; see the notes after them.", "values": {"host_band_gap_eV": 0.69, "stable_charges": [1, 0], "transition_levels": [{"charges": "+1/0", "above_valence_band_eV": 0.69, "below_conduction_band_eV": 0.01, "kind": "shallow donor"}], "formation_energy_with_fermi_level_at_valence_band_top_eV": {"+1": 0.76, "0": 1.45}, "formation_energy_with_fermi_level_in_mid_gap_eV": 1.11, "growth_for_these_energies": {"favours_the_defect": "most", "chemical_potentials_from_elements_at_0_K_eV": {"Pm": -5.13, "Hg": 0.0}, "in_equilibrium_with": ["the phases into which the crystal would decompose, in its place", "elemental Hg", "solid CdS from the Materials Project", "solid HgSe from the Materials Project", "solid CdSe from the Materials Project", "solid Pm₂S₃ (structure by analogy)"]}}, "structure": {"cell": {"a": 4.239, "c": 20.782}, "sites": [["Hg", "3a", 0, 0, 0], ["Cd", "3a", 0, 0, 0.4917], ["Se", "3a", 0, 0, 0.6192], ["S", "3a", 0, 0, 0.1227]], "relaxed_in": "r²SCAN+rVV10", "starting_structure": "a calculated one from the Alexandria database"}, "ground_state": {"method": "r²SCAN+rVV10", "program": "our DFT code", "energy_above_hull_meV_per_atom": 37, "magnetic_order": "none"}, "notes_on_the_results": {"notes": ["Charges from +1 to −1 were calculated, in a supercell of 48 atoms whose images lie 11.2 Å apart. There, at one mean-value k-point, away from Γ, VASP relaxed ten defect structures with PBEsol, and then, with r²SCAN+rVV10, the best at each charge that the defect held. A relaxation stops, often at its first step in the second functional, once it is predicted to gain under 4 meV more in the first or 8 meV in the second, and that gain is counted. One that runs out of steps may have up to 50 meV left. The size correction (after Kumagai and Oba) uses a static permittivity of 13.1 to 15.6 by axis, from our DFT code's perturbation theory with r²SCAN. That functional gives this crystal a direct gap of only 0.21 eV, so the permittivity is a rough one, from a coarse k-mesh that avoids the points of high symmetry.", "Aligned by the mean electrostatic potential, HSE06's valence-band top lies 0.26 eV below r²SCAN+rVV10's, and its conduction-band bottom 0.28 eV above r²SCAN+rVV10's, whose gap is 0.16 eV with the supercell's settings. These values leave out spin–orbit coupling, which narrows the ground state's gap by 0.08 eV. Unless it is said below, a deep level stays put while those edges move, so its depth changes by that edge's shift.", "The level (+1/0) is shallow: no deeper state of its electron was found by a search that began in PBEsol, and a hydrogen-like model with a calculated band mass of 0.069 free-electron masses binds it by under 0.01 eV.", "At a charge of +1, it has 1 S at 2.67 Å and 3 Se at 2.77 Å, where Hg had 1 S at 2.55 Å and 3 Se at 2.64 Å.", "These energies put the crystal 37 meV per atom above its competing phases of other formulas, so it is taken as level with them, which narrows the chemical potentials' range or fixes them.", "The 4f electrons of Pm are held in the core, so any band edge, level or trapping that they would bring is left out. At a charge of −1 the extra electrons spread widely from each of the search's usual starting structures that settled in PBEsol, whose conduction band lies too low. So four distorted starting structures were relaxed again at a k-point where that band lies 0.64 eV higher. None gave a settled structure with those electrons localised in the gap. A DX centre isn't ruled out.", "With so narrow a gap in r²SCAN the bands are far from parabolic, so the band mass is rough, and so is a shallow level's depth. Only the nearest neighbours are listed, so longer bonds may be left out.", "The remaining notes are on the crystal's structure and ground state.", "In r²SCAN+rVV10, a gap as narrow as this crystal's is often half the real one, or less."]}, "run_times": {"this_property": ["Our DFT code, r²SCAN single point, 2 runs (4 atoms): 6 s (108 k-points) and 12 s (392 k-points) on 4 vCPUs (AMD EPYC).", "Our DFT code, r²SCAN single point with band energies, 4 runs (4 atoms, 242 k-points): from 7 s (bands at 12 k-points) to 20 s (bands at 150 k-points) on 4 vCPUs (AMD EPYC), summing to 45 s.", "Our DFT code, HSE06 single point with band energies, 2 runs (4 atoms, 196 k-points): 29 s (bands at 1 k-point) and 58 s (bands at 3 k-points) on 16 vCPUs (AMD EPYC).", "Our DFT code, r²SCAN single point with band energies (4 atoms, 196 k-points, bands at 4 k-points): 8 s on 4 vCPUs (Intel Xeon Platinum 8488C).", "Our DFT code, r²SCAN DFPT permittivity and Born charges with their ground state (4 atoms, 108 k-points): 4.6 min on 4 vCPUs (Intel Xeon Platinum 8259CL).", "Our DFT code, r²SCAN DFPT Γ-point phonons with their ground state (4 atoms, 108 k-points): 3.9 min on 4 vCPUs (Intel Xeon 6975P-C).", "pydefect, finite-size charge corrections, 9 runs: 2 to 3 s each on 4 vCPUs (AMD EPYC), summing to 25 s.", "Its runs, timed or not, include those on the perfect crystal, and any on an element, but not those behind its hull of competing phases."]}}